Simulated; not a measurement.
{"material": "amorphous SiO₂/largely crystalline HfO₂ with an oxide layer of Eu", "family": "dipole layers between amorphous silica and largely crystalline hafnia", "design": {"dopant": "Eu", "codopant": null, "share": 50}, "added_cations_1e14_per_cm2": {"Eu": 7.26}, "method": "Learned potentials made this structure. NEP89 quenched the two films, and PET-MAD relaxed them, and then, with every mass set to 25 u, melted the middle of the stack at 5000 K, held it at 3200 K for 4.5 ps, cooled it to 1400 K in 9 ps and then to 100 K, and relaxed it. r²SCAN in VASP at 420 eV (PAW, Γ point, dipole correction) then relaxed it for up to 12 steps, towards 0.12 eV/Å. Atoms tagged 0 stayed where the potentials put them, and those tagged 2 moved as one body. A threshold shift is the vacuum step of a blank, which is the same stack with a layer of HfO₂, less this stack's. The learned potential is poor for open 4f shells, so it melted Y in place of Eu, and only the DFT relaxation tells the two apart. There Eu is trivalent, with its 4f electrons held in the core, so their levels are left out of the gap. Our DFT code has no PAW file of Eu, Gd or Yb with 4f in the core, so VASP calculated these cells. The undoped ones are our DFT code's.", "check_against_measurements": "This method missed its check: for six elements, differences between mean shifts were 0.32 V off, where 0.25 was allowed and predicting no change gives 0.44. That supports a large change's direction, and not its size. The other quantities are unchecked. No measured shift was compared for Eu.", "limits": "There is no silicon channel, gate metal or fixed charge, and the layer was put at the interface by hand. The potentials have no explicit long-range electrostatics. PET-MAD's energies favour large dipoles more than r²SCAN's do, so it probably exaggerates differences between layers. The slab's free faces can set its gap. The melt's height is fixed by an assumed volume for each oxide, which the added thickness mostly repeats.", "note": "This is one small glass. Its step scatters from glass to glass by 0.6 to 1.2 V, depending on the layer, so only the mean of many is a prediction. A state's shares are of its weight inside VASP's PAW spheres, and another division would give other shares.", "zero_of_the_shifts": "The blank only adds HfO₂ to HfO₂, which should shift nothing, yet its vacuum step lies 0.26 ± 0.05 V from that of the stack with no layer, for an unknown cause. So the zero of these shifts is unsure by about that much, and those from the blank were mostly more negative than the measured ones.", "threshold_shift_of_all_cells_V": {"mean": -0.406, "standard_error": 0.071, "cells": 128, "mean_from_the_stack_with_no_layer": -0.141}, "r2SCAN": {"vacuum_step_hafnia_less_silica_eV": -0.08, "slab_gap_eV": 3.549, "highest_filled_state_shares": {"Si": 0.01, "O": 0.93, "Hf": 0.04, "Eu": 0.02}, "lowest_empty_state_shares": {"Si": 0.34, "O": 0.65, "Hf": 0.0, "Eu": 0.01}, "threshold_shift_V": -1.338, "largest_force_left_eV_per_angstrom": 0.116, "dopants": {"Eu": {"effective_coordination_number": 6.01, "oxygen_bond_angstrom": 2.36, "share_of_its_oxygens_on_Si": 0.39, "share_of_its_oxygens_on_Hf": 0.71}}, "Si_O_Si_bridges": 39, "oxygens_on_one_Si": 17, "O_O_bonds": 0}, "structure_from_the_learned_potentials": {"cell_angstrom": [10.5, 10.5, 29.0], "elements": "Si O O Si Si Si Si O O Si Si O Si O O O O O O Si O O Si O O O O Si O Si O Si O O O O O O Si O O O Si O Si O Si Si O Si O Si Si O O Si O O O O O O O Si O Si O O O O O O O O O Hf Hf Hf O O O Hf O Hf O Hf O Hf Hf Hf O O O Hf O O Hf Hf O O Hf Hf O O O Hf O O Hf O O Hf O O O O O Hf Hf O O Hf O O Hf O O Hf Hf O O O O O O O O O O O Hf O O O Eu O Eu O Eu Eu Eu O O O O O Eu O O Eu O O Eu O", "tags": "00011000001101010111011001100101111101110100111110001101111001001010101012121222221222212211211211212121112211121121212211221222211121121121112211111111111111111111", "positions_angstrom": [[0.76, 0.581, 5.777], [4.452, 4.374, 7.943], [8.65, 3.185, 6.666], [2.773, 3.636, 12.096], [8.932, 5.739, 9.728], [4.683, 7.5, 6.477], [5.706, 1.906, 5.87], [0.191, 9.733, 6.484], [2.17, 0.05, 5.125], [8.631, 1.666, 6.077], [4.789, 7.786, 11.854], [4.221, 7.933, 10.359], [9.533, 9.768, 7.626], [0.116, 6.652, 13.74], [4.379, 6.017, 5.864], [8.42, 5.41, 11.26], [1.183, 1.844, 6.702], [3.178, 2.126, 15.105], [6.046, 6.757, 11.661], [5.488, 2.987, 12.608], [5.341, 3.475, 5.605], [4.915, 1.515, 12.2], [6.898, 5.428, 11.946], [3.704, 10.429, 7.38], [3.813, 7.754, 7.832], [0.832, 1.365, 14.697], [10.07, 6.89, 9.788], [9.352, 4.511, 7.27], [2.787, 3.875, 5.966], [10.095, 8.161, 13.251], [4.206, 8.718, 5.486], [6.226, 3.673, 19.563], [10.132, 9.588, 9.177], [10.147, 1.474, 20.145], [8.473, 8.236, 13.135], [8.463, 5.587, 15.807], [7.197, 1.58, 5.327], [5.342, 9.3, 12.361], [3.22, 4.333, 9.096], [3.706, 7.28, 12.89], [8.646, 0.603, 7.32], [3.401, 3.679, 10.572], [1.56, 3.396, 6.914], [2.054, 3.38, 8.459], [3.14, 7.454, 9.279], [1.73, 4.755, 12.538], [0.25, 8.353, 10.103], [2.261, 1.404, 13.944], [1.778, 8.26, 9.574], [7.62, 7.162, 7.625], [9.89, 1.242, 5.084], [4.726, 0.668, 8.41], [4.641, 0.15, 13.046], [2.167, 2.202, 12.526], [8.622, 8.436, 7.622], [8.16, 2.194, 13.82], [7.558, 6.515, 9.141], [4.869, 0.367, 9.876], [6.77, 10.2, 18.972], [9.582, 4.357, 8.866], [0.354, 4.46, 6.635], [8.886, 2.959, 12.631], [4.675, 0.869, 5.15], [4.265, 4.461, 6.319], [8.312, 0.596, 14.016], [3.661, 10.243, 5.755], [2.79, 5.87, 9.33], [8.454, 5.859, 7.041], [0.175, 8.567, 11.738], [5.608, 1.663, 7.487], [6.212, 3.995, 11.545], [6.298, 7.531, 6.738], [7.067, 1.876, 17.267], [6.651, 1.609, 23.914], [5.611, 4.996, 20.362], [5.213, 1.608, 22.388], [2.879, 5.511, 17.363], [10.469, 5.103, 22.384], [6.326, 10.357, 22.101], [9.096, 5.102, 23.852], [3.8, 6.863, 21.908], [10.463, 1.607, 22.385], [6.231, 7.354, 17.279], [5.211, 8.609, 22.394], [3.798, 10.361, 21.906], [7.799, 10.356, 23.486], [9.058, 3.348, 21.9], [2.181, 7.234, 19.855], [7.801, 6.856, 23.486], [7.802, 3.353, 23.484], [4.485, 10.402, 17.188], [1.178, 6.591, 18.269], [3.84, 8.613, 23.866], [6.38, 5.922, 15.444], [2.527, 1.26, 19.694], [9.051, 6.858, 21.901], [0.908, 10.497, 19.222], [7.699, 8.755, 17.85], [1.399, 8.608, 23.913], [0.072, 5.259, 20.379], [2.549, 6.858, 23.49], [8.007, 3.822, 16.936], [6.334, 3.356, 22.093], [9.302, 10.217, 18.147], [3.847, 7.16, 18.242], [3.059, 3.231, 19.671], [1.085, 3.355, 22.093], [6.657, 5.104, 23.914], [8.094, 1.162, 18.822], [2.28, 7.427, 15.869], [5.49, 0.169, 14.451], [2.55, 3.356, 23.487], [4.154, 3.866, 13.049], [2.481, 9.15, 19.362], [1.078, 6.858, 22.1], [5.082, 8.386, 20.237], [1.076, 10.359, 22.1], [9.49, 6.752, 19.48], [2.546, 10.359, 23.49], [9.092, 8.608, 23.856], [3.473, 3.47, 17.616], [5.662, 6.765, 19.246], [3.842, 1.608, 23.862], [3.807, 3.354, 21.904], [9.904, 3.508, 19.579], [6.326, 6.859, 22.102], [1.405, 5.105, 23.913], [10.463, 8.608, 22.386], [5.218, 5.105, 22.389], [1.102, 0.509, 17.349], [5.109, 2.44, 19.711], [0.22, 8.35, 20.177], [9.048, 10.358, 21.899], [2.998, 5.28, 19.602], [7.583, 7.404, 19.503], [6.652, 8.607, 23.916], [8.819, 2.951, 15.148], [7.676, 2.946, 19.792], [1.399, 1.611, 23.914], [1.225, 3.397, 18.798], [7.109, 9.298, 14.13], [1.415, 4.861, 15.997], [3.845, 5.107, 23.858], [9.092, 1.602, 23.859], [9.393, 4.745, 13.683], [6.53, 2.551, 13.78], [1.509, 2.603, 16.68], [10.494, 8.968, 14.625], [9.845, 0.173, 15.82], [0.175, 6.932, 16.152], [2.645, 5.974, 14.126], [5.894, 7.825, 14.724], [9.388, 7.696, 17.685], [7.867, 9.384, 15.949], [7.211, 5.425, 13.538], [6.253, 3.98, 15.814], [4.378, 10.356, 19.362], [3.07, 0.02, 13.479], [4.292, 5.831, 15.833], [4.232, 8.387, 16.269], [9.024, 4.986, 18.44], [6.396, 4.561, 18.214], [5.173, 1.878, 16.098], [9.478, 2.525, 17.739]]}, "structure_after_r2SCAN": {"cell_angstrom": [10.5, 10.5, 29.0], "elements": "Si O O Si Si Si Si O O Si Si O Si O O O O O O Si O O Si O O O O Si O Si O Si O O O O O O Si O O O Si O Si O Si Si O Si O Si Si O O Si O O O O O O O Si O Si O O O O O O O O O Hf Hf Hf O O O Hf O Hf O Hf O Hf Hf Hf O O O Hf O O Hf Hf O O Hf Hf O O O Hf O O Hf O O Hf O O O O O Hf Hf O O Hf O O Hf O O Hf Hf O O O O O O O O O O O Hf O O O Eu O Eu O Eu Eu Eu O O O O O Eu O O Eu O O Eu O", "tags": "00011000001101010111011001100101111101110100111110001101111001001010101012121222221222212211211211212121112211121121212211221222211121121121112211111111111111111111", "positions_angstrom": [[0.76, 0.581, 5.777], [4.452, 4.374, 7.943], [8.65, 3.185, 6.666], [3.021, 3.403, 12.009], [9.044, 5.78, 9.679], [4.683, 7.5, 6.477], [5.706, 1.906, 5.87], [0.191, 9.733, 6.484], [2.17, 0.05, 5.125], [8.631, 1.666, 6.077], [5.099, 7.687, 11.754], [4.397, 7.798, 10.307], [9.533, 9.768, 7.626], [0.613, 6.575, 13.523], [4.379, 6.017, 5.864], [8.671, 5.38, 11.21], [1.183, 1.844, 6.702], [3.706, 1.93, 14.857], [6.286, 6.598, 11.556], [5.815, 2.855, 12.504], [5.341, 3.475, 5.605], [5.297, 1.375, 12.093], [7.166, 5.312, 11.905], [3.704, 10.429, 7.38], [3.813, 7.754, 7.832], [1.325, 1.192, 14.549], [10.188, 6.925, 9.686], [9.352, 4.511, 7.27], [2.787, 3.875, 5.966], [10.475, 8.057, 13.152], [4.206, 8.718, 5.486], [6.88, 3.587, 19.332], [10.197, 9.602, 9.134], [10.793, 1.386, 19.922], [8.849, 7.99, 13.059], [9.049, 5.421, 15.582], [7.197, 1.58, 5.327], [5.763, 9.168, 12.149], [3.241, 4.32, 9.084], [4.059, 7.268, 12.864], [8.646, 0.603, 7.32], [3.569, 3.597, 10.481], [1.56, 3.396, 6.914], [2.054, 3.38, 8.459], [3.223, 7.424, 9.294], [1.906, 4.416, 12.546], [0.377, 8.386, 10.032], [2.729, 1.17, 13.782], [1.903, 8.3, 9.513], [7.62, 7.162, 7.625], [9.89, 1.242, 5.084], [4.726, 0.668, 8.41], [5.074, -0.026, 12.897], [2.57, 1.903, 12.329], [8.622, 8.436, 7.622], [8.53, 2.049, 13.588], [7.634, 6.534, 9.149], [4.874, 0.283, 9.854], [7.386, 10.13, 18.836], [9.582, 4.357, 8.866], [0.354, 4.46, 6.635], [9.185, 2.798, 12.35], [4.675, 0.869, 5.15], [4.265, 4.461, 6.319], [8.669, 0.449, 13.768], [3.661, 10.243, 5.755], [2.806, 5.848, 9.359], [8.454, 5.859, 7.041], [0.412, 8.594, 11.644], [5.608, 1.663, 7.487], [6.502, 3.884, 11.444], [6.298, 7.531, 6.738], [7.767, 1.72, 17.077], [7.34, 1.501, 23.682], [6.228, 4.874, 20.142], [5.902, 1.5, 22.156], [3.417, 5.379, 17.212], [11.157, 4.995, 22.152], [7.014, 10.249, 21.869], [9.784, 4.994, 23.62], [4.488, 6.755, 21.677], [11.152, 1.499, 22.153], [6.806, 7.249, 17.119], [5.899, 8.501, 22.162], [4.486, 10.253, 21.674], [8.487, 10.248, 23.254], [9.746, 3.24, 21.669], [2.807, 7.112, 19.66], [8.49, 6.747, 23.254], [8.49, 3.244, 23.252], [5.063, 10.318, 17.007], [1.756, 6.482, 18.121], [4.528, 8.505, 23.634], [6.892, 5.794, 15.376], [3.109, 1.183, 19.487], [9.74, 6.75, 21.67], [1.508, 10.334, 19.056], [8.258, 8.651, 17.736], [2.088, 8.5, 23.681], [0.688, 5.152, 20.17], [3.237, 6.75, 23.259], [8.655, 3.69, 16.717], [7.023, 3.248, 21.861], [9.871, 10.092, 18.033], [4.415, 7.026, 18.074], [3.713, 3.117, 19.488], [1.773, 3.247, 21.861], [7.345, 4.996, 23.682], [8.726, 1.053, 18.684], [2.811, 7.197, 15.736], [5.926, -0.036, 14.292], [3.239, 3.247, 23.255], [4.433, 3.719, 12.903], [3.098, 9.028, 19.186], [1.766, 6.749, 21.868], [5.75, 8.27, 20.026], [1.764, 10.25, 21.868], [10.102, 6.641, 19.293], [3.235, 10.251, 23.258], [9.78, 8.499, 23.624], [4.116, 3.326, 17.434], [6.25, 6.639, 19.046], [4.53, 1.5, 23.63], [4.495, 3.246, 21.673], [10.567, 3.416, 19.341], [7.015, 6.75, 21.87], [2.093, 4.997, 23.681], [11.151, 8.5, 22.154], [5.906, 4.997, 22.157], [1.679, 0.274, 17.193], [5.778, 2.342, 19.471], [0.837, 8.242, 19.982], [9.736, 10.25, 21.667], [3.62, 5.158, 19.414], [8.18, 7.244, 19.312], [7.34, 8.499, 23.684], [9.299, 2.754, 14.887], [8.347, 2.894, 19.549], [2.088, 1.503, 23.683], [1.891, 3.355, 18.631], [7.563, 9.151, 14.022], [1.971, 4.679, 15.877], [4.534, 4.998, 23.626], [9.78, 1.494, 23.627], [9.912, 4.589, 13.389], [6.894, 2.434, 13.652], [2.095, 2.415, 16.548], [10.859, 8.864, 14.518], [10.234, 0.168, 15.705], [0.634, 6.751, 15.987], [3.127, 5.734, 14.002], [6.387, 7.657, 14.571], [9.953, 7.644, 17.546], [8.287, 9.292, 15.836], [7.527, 5.267, 13.462], [6.866, 3.84, 15.707], [5.009, 10.275, 19.2], [3.511, -0.221, 13.332], [4.85, 5.634, 15.702], [4.722, 8.304, 16.053], [9.719, 4.888, 18.182], [7.09, 4.512, 18.013], [5.73, 1.809, 15.969], [10.165, 2.4, 17.493]]}, "run_times": ["melt and quench of 2 cells with the learned potential PET-MAD, 64 runs (164 atoms): 2,331 to 5,099 s each on 4 vCPUs (AMD EPYC, Intel Xeon).", "r²SCAN relaxation in VASP, 128 runs (164 atoms): 930 to 4,250 s each on 16 vCPUs (AMD EPYC, Intel Xeon).", "HSE06 single point in VASP, 4 runs (164 atoms): 1,273 to 1,551 s each on 16 vCPUs (AMD EPYC)."]}